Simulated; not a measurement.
{"formula": "SrNpBr6", "space_group": "R-3", "property": "electric field gradients and quadrupole couplings", "method": {"name": "r²SCAN+U (U = 1 eV on Np)", "program": "dft", "known_error": "In our tests on 74 crystals, none a known magnet or with a U, 83 quadrupole couplings lay typically 10% from the measured ones, but small ones can be far off, and in four salts with nearly degenerate d orbitals Fe's Mössbauer splittings were mostly 1.6 to 3 times too large."}, "notes": ["The gradients are for atoms at rest. Vzz is the tensor's principal value of largest size. A coupling is the size of eQVzz/h, for the isotope's tabulated quadrupole moment Q (Stone, IAEA, INDC(NDS)-0833, 2021).", "Spin–orbit coupling is left out, which can move the gradients at and beside Np. In our tests it moved some heavy elements' by next to nothing, and Bi's in Bi₂Se₃ by over half.", "The gradients are those of the magnetic state, whose order, uneven filling of the orbitals or slight distortion can give a site a gradient or an asymmetry that the structure's symmetry forbids. Where it makes a site's atoms differ, the largest is given. An NQR line leaves out the hyperfine field of that order, which would split it.", "The remaining notes are on the crystal's structure and ground state.", "The ground state's moments on neptunium are the spins alone, without the orbital moments that spin–orbit coupling brings. The real moments on neptunium, and their order, may be quite different, or they may vanish.", "r²SCAN+U can choose the wrong magnetic order, or give one to a crystal that really has none."], "caution": "The crystal's structure or ground state is in some doubt; see the notes after the results.", "values": {"sites": {"Sr": {"Vzz_1e21_V_per_m2": -0.011, "asymmetry": 0.0, "isotope": "87Sr", "quadrupole_coupling_size_MHz": 0.079, "highest_NQR_line_MHz": 0.013}, "Np": {"Vzz_1e21_V_per_m2": null}, "Br": {"Vzz_1e21_V_per_m2": 13.9, "asymmetry": 0.34, "Vzz_axis": "towards a neighbouring Np", "isotope": "79Br", "quadrupole_coupling_size_MHz": 104, "highest_NQR_line_MHz": 52.8}}}, "structure": {"cell": {"a": 7.127, "c": 19.957}, "sites": [["Sr", "3a", 0, 0, 0], ["Np", "3b", 0, 0, 0.5], ["Br", "18f", 0.0195, 0.3282, 0.4202]], "relaxed_in": "r²SCAN+U (U = 1 eV on Np)", "starting_structure": "a calculated one from the Alexandria database"}, "ground_state": {"method": "r²SCAN+U", "program": "dft", "energy_above_hull_meV_per_atom": 0, "magnetic_order": "ferromagnetic", "kind_of_order_is_decided_in_this_method": false}, "notes_on_the_results": {"notes": ["In 10²¹ V/m², Vzz comes out as −0.79 (asymmetry 0.00) at Np. That isn't given as a value, since the f shell may be partly filled, and this calculation can't be relied on for which of its orbitals are filled.", "By Löwdin's projections, Br's p orbital along the axis of Vzz holds 1.68 electrons, and the two across it 1.83 each on average. These counts move charge from anions to cations, so they compare only between sites with like neighbours, and to about 0.03 electron. In our tests an imbalance of under 0.2 electron followed the gradient poorly.", "The remaining notes are on the crystal's structure and ground state.", "The magnetic order is undecided, since the lowest states are too close to rank with confidence. The spins lie 7.1 Å or more apart and hardly couple, so they would be paramagnetic at all but the lowest temperatures.", "The gap depends on the order: in r²SCAN+U and on the same k-points, another state, with opposed spins and no net moment, has a gap that is 0.09 eV wider.", "The electrons with a U may settle in several states, and this is the lowest that a search found in this cell."]}, "run_times": {"this_property": ["r²SCAN+U single point with electric field gradients (8 atoms, 200 k-points, spin-polarised): 18 s on 16 vCPUs (Intel Xeon).", "r²SCAN+U single point (8 atoms, 200 k-points, spin-polarised): 40 s on 16 vCPUs (Intel Xeon).", "Together these used 15 vCPU-minutes."]}}